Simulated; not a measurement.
{"formula": "BiHgN", "space_group": "C2/m", "property": "Bader charges", "method": {"name": "r²SCAN+rVV10, with Bader's analysis of the density", "program": "our DFT code", "known_error": "In our tests on over 100 crystals, our DFT code's and VASP's mean charges of an element differed by 0.01 e in the median, and by about 0.3 e at most, in perchlorates, where our DFT code's match a calculation with all the electrons."}, "notes": ["A Bader charge is not an oxidation state: in a salt it's usually smaller, and in an alloy it also counts how the atoms share the space.", "Our own script averages the atoms' charges, and gives any maximum of the density on a bond between two like atoms of a non-metal or metalloid to those atoms.", "Electrons between the atoms, as in an electride, count as an atom's unless the density has a maximum there.", "The values leave out spin–orbit coupling."], "caution": "The crystal's structure or ground state is in some doubt; see the notes after the results.", "structure": {"cell": {"a": 8.692, "b": 5.027, "c": 8.967, "beta": 108.29}, "sites": [["Bi", "4i", 0.0618, 0, 0.1754], ["Hg", "4i", 0.2713, 0, 0.8219], ["N", "4i", 0.4382, 0, 0.5036]], "relaxed_in": "r²SCAN+rVV10", "starting_structure": "a calculated one from the Open Quantum Materials Database"}, "values": {"mean_charges_e": {"Bi": 0.15, "Hg": -0.11, "N": -0.05}, "mean_basin_volumes_Å3": {"Bi": 37.4, "Hg": 35.0, "N": 18.8}}, "ground_state": {"method": "r²SCAN+rVV10", "program": "our DFT code", "energy_above_hull_meV_per_atom": 152, "magnetic_order": "none"}, "notes_on_the_results": {"notes": ["The remaining notes are on the crystal's structure and ground state.", "The crystal's relaxation began in space group P-1 with 6 atoms in the primitive cell, and ended within 0.03 Å of the higher symmetry of space group C2/m.", "The ground state's bands, in r²SCAN+rVV10, touch or overlap only slightly, and that functional can close a real gap.", "Spin–orbit coupling takes the ground state's density of states at the Fermi level from 0.04 to 0.13 per eV per atom."]}, "run_times": {"this_property": ["Our DFT code, r²SCAN+rVV10 single point with Bader charges (6 atoms, 500 k-points): 25 s on 16 vCPUs (AMD EPYC)."]}}